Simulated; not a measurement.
{"material": "Hf₅Ge₃ on 6H-SiC(0001)", "family": "contacts to silicon carbide", "design": {"semiconductor": "6H-SiC", "face": "(0001)", "contact": "Hf5Ge3"}, "name": "Hf₅Ge₃ on 6H-SiC(0001)", "semiconductor": "6H-SiC", "semiconductor_face": "(0001)", "contact": "Hf5Ge3", "contact_structure": "Mn₅Si₃ type", "contact_space_group": "P6_3/mcm", "spin": "none, so any magnetic order is left out", "terminating_element": null, "segregated_element": null, "method": "Periodic cells of alternating semiconductor and contact, each with two interfaces and its own orientation of the contact, which takes the strain. The learned potential PET-MAD chose each cell's endings and arrangement. Our DFT code then relaxed all but the semiconductor's middle in r²SCAN (PAW, 480 eV). A barrier joins r²SCAN's Fermi level to the bulk's HSE06 band edges through the electrostatic potential in that middle, with spin–orbit coupling in the valence edge. It is the named face's, and the interface energy is the mean of that face's and the opposite one's. The interface energy is against the bulk semiconductor and the strained contact, whose strain energy is the learned potential's, at the chemical potentials given, which are in the middle of any range that is left free, and against the pure element for any added atoms. That with no reservoir has each cell at the potentials that favour it least, of those that the two crystals allow. A relaxation has settled once its forces are under 0.12 eV/Å and the next step promises under 0.03 eV, or once they are under 0.35 eV/Å and two steps have gained under 0.03 eV.", "check_against_measurements": {"summary": "This method failed its comparison with measurements on such contacts. Against 8 published barriers of cleanly laid or reacted contacts on bare 6H-SiC, it was 0.39 eV off (root mean square), and 0.18 eV too high on average. Seven more, on oxygen-covered 3C-SiC, were 0.71 eV too low. Over all 15, the difference between two contacts was 0.51 eV off, which is worse than the 0.41 eV of predicting none, and had the right sign in only 12 of 23 pairs that differ by 0.2 eV or more. Most compounds, and interface energies, are unchecked. The calculated gaps are 0.11 to 0.14 eV under the measured ones in Hara's thesis (Kyoto University). So these values are this method's, and aren't known to be a real contact's.", "properties": {}}, "notes": ["with one cell, the barrier is that of the arrangement found, and another search could give a different one", "on this polar face the barrier is rough, as the potential's slope in the semiconductor's middle is followed in a straight line to the face", "every interface is clean and at 0 K; the search lets the outer 3 to 4 Å of each crystal mix, which for a reactive metal can take up most or all of the contact, as that may be only 11 Å thick", "the search is short and can miss the lowest arrangement, and the barriers have no image lowering or band bending", "the k-mesh is shifted to leave out the zone's centre, so states at a band's very edge aren't sampled; a negative barrier means that the Fermi level lies in the band, and its size is rough", "VASP supplied the band edges' small steps from the k-mesh to the true extrema, and the spin–orbit shift", "the search could add or remove outer atoms, so the element that meets the contact needn't be the one that usually ends this face"], "electron_barrier_eV": 0.73, "hole_barrier_eV": 2.18, "hse06_band_gap_eV": 2.91, "interface_energy_J_per_m2": 1.8, "interface_energy_with_no_reservoir_J_per_m2": 1.88, "values_are": "means over the cells", "cells_without_a_result": 0, "barrier_standard_error_eV": 0.27, "barrier_standard_error_is": "from the 0.27 eV by which such a contact's cells usually scatter", "chemical_potentials_against_the_elements_eV": {"Si": -0.36, "C": -0.36, "Hf": -0.59, "Ge": -0.98}, "cells": [{"contact_face": "(0001)", "contact_strains_percent": [2.3, 2.3], "area_angstrom2": 57.4, "formula": "C64Ge17Hf28Si63", "electron_barrier_eV": 0.73, "hole_barrier_eV": 2.18, "interface_energy_J_per_m2": 1.8, "rough_electron_barrier_at_the_opposite_face_eV": 0.98, "k_mesh": [4, 4, 1], "largest_force_eV_per_angstrom": 0.286, "relaxation_settled": true, "thickest_mixed_layer_angstrom": 0.7, "contact_atoms": 45, "contact_atoms_over_3.6_angstrom_from_the_semiconductors": 29, "structure_from_the_learned_potential": {"lattice_angstrom": [[-1.538, 7.993, 0.0], [-6.153, -5.329, 0.0], [1.46, 5.827, 38.138]], "species": ["Hf", "Hf", "Hf", "Ge", "Ge", "Ge", "Hf", "C", "Hf", "Ge", "Ge", "Hf", "Hf", "Hf", "C", "C", "C", "C", "C", "C", "C", "Si", "Si", "Si", "Si", "Si", "Si", "Si", "C", "C", "C", "C", "C", "C", "C", "Si", "Si", "Si", "Si", "Si", "Si", "Si", "C", "C", "C", "C", "C", "C", "C", "Si", "Si", "Si", "Si", "Si", "Si", "Si", "C", "C", "C", "C", "C", "C", "C", "Si", "Si", "Si", "Si", "Si", "Si", "Si", "C", "C", "C", "C", "C", "C", "C", "Si", "Si", "Si", "Si", "Si", "Si", "Si", "C", "C", "C", "C", "C", "C", "C", "Si", "Si", "Si", "Si", "Si", "Si", "Si", "C", "C", "C", "C", "C", "C", "C", "Si", "Si", "Si", "Si", "Si", "Si", "Si", "C", "C", "C", "C", "C", "C", "C", "Si", "Si", "Si", "Si", "Si", "Si", "Si", "C", "C", "C", "C", "C", "C", "C", "Si", "Si", "Si", "Si", "Si", "Si", "Si", "Hf", "Hf", "Hf", "Ge", "Ge", "Ge", "Hf", "Hf", "Ge", "Ge", "Ge", "Hf", "Hf", "Hf", "Hf", "Hf", "Ge", "Ge", "Ge", "Hf", "Hf", "Hf", "Hf", "Hf", "Ge", "Ge", "Hf", "Ge", "Hf", "Hf", "Hf", "Hf"], "cartesian_positions_angstrom": [[-6.311, -3.433, -14.872], [-4.534, 5.233, -14.823], [-5.66, 1.914, -14.794], [-5.079, -0.976, -14.824], [-2.301, 7.184, -14.785], [-3.054, 2.9, -14.686], [-2.566, 0.759, -12.943], [-0.644, 1.962, -12.772], [-1.489, 4.048, -12.465], [-5.346, 0.461, -12.393], [-3.713, 6.044, -12.334], [-4.449, 3.094, -12.197], [-4.872, -2.438, -12.187], [-7.606, 2.527, -12.097], [-6.152, 3.594, -10.491], [-3.04, 3.573, -10.427], [-1.533, 0.792, -10.424], [-4.63, 0.964, -10.408], [-3.106, -1.798, -10.383], [-6.183, -1.741, -10.38], [-1.531, 6.244, -10.345], [-3.012, 1.768, -9.834], [-6.207, -3.537, -9.791], [-4.637, -0.829, -9.773], [-4.602, 4.453, -9.73], [-1.539, 4.485, -9.718], [-6.158, 1.798, -9.728], [-1.562, -0.916, -9.717], [-3.072, 1.771, -7.912], [-6.156, -3.56, -7.894], [-4.614, -0.88, -7.884], [-4.615, 4.429, -7.862], [-1.542, 4.444, -7.846], [-6.151, 1.793, -7.855], [-1.548, -0.901, -7.84], [-4.622, -2.665, -7.249], [-1.541, 2.658, -7.246], [-3.077, 0.004, -7.236], [-4.602, 2.656, -7.236], [-0.008, 0.002, -7.23], [-6.153, 0.005, -7.229], [-3.08, 5.326, -7.211], [-4.618, -2.664, -5.356], [-6.154, 0.0, -5.344], [-3.08, 0.003, -5.346], [-4.611, 2.662, -5.347], [-0.001, 0.002, -5.344], [-1.54, 2.66, -5.353], [-3.08, 5.327, -5.332], [-6.154, -3.552, -4.719], [-1.539, 4.437, -4.717], [-4.615, -0.888, -4.718], [-6.153, 1.777, -4.718], [-1.541, -0.886, -4.717], [-3.076, 1.776, -4.716], [-4.618, 4.439, -4.717], [-6.153, -3.553, -2.831], [-1.538, 4.441, -2.831], [-4.615, -0.888, -2.831], [-6.153, 1.776, -2.831], [-1.538, -0.888, -2.831], [-3.077, 1.776, -2.831], [-4.615, 4.441, -2.831], [-1.538, 0.888, -2.204], [-3.077, 3.553, -2.204], [-6.153, -1.776, -2.204], [-1.538, 6.217, -2.204], [-3.077, -1.776, -2.204], [-4.615, 0.888, -2.204], [-6.153, 3.553, -2.204], [-1.538, 0.888, -0.317], [-3.077, 3.553, -0.317], [-6.153, -1.776, -0.317], [-1.538, 6.217, -0.317], [-3.077, -1.776, -0.317], [-4.615, 0.888, -0.317], [-6.153, 3.553, -0.317], [-4.615, -2.664, 0.314], [-6.153, 0.0, 0.314], [-3.077, 0.0, 0.314], [-4.615, 2.664, 0.314], [0.0, 0.0, 0.314], [-1.538, 2.664, 0.314], [-3.077, 5.329, 0.314], [-4.615, -2.664, 2.206], [-6.153, 0.0, 2.206], [-3.077, 0.0, 2.206], [-4.615, 2.664, 2.206], [0.0, 0.0, 2.206], [-1.538, 2.664, 2.206], [-3.077, 5.329, 2.206], [-1.538, 0.888, 2.831], [-3.077, 3.553, 2.831], [-6.153, -1.776, 2.831], [-1.538, 6.217, 2.831], [-3.077, -1.776, 2.831], [-4.615, 0.888, 2.831], [-6.153, 3.553, 2.831], [-1.542, 0.894, 4.728], [-3.079, 3.548, 4.728], [-6.147, -1.771, 4.721], [-1.538, 6.217, 4.721], [-3.076, -1.783, 4.721], [-4.609, 0.889, 4.728], [-6.16, 3.556, 4.721], [-6.159, -3.542, 5.347], [-1.537, 4.436, 5.335], [-4.604, -0.888, 5.347], [-6.15, 1.78, 5.335], [-1.543, -0.886, 5.335], [-3.077, 1.777, 5.368], [-4.621, 4.432, 5.347], [-1.545, -0.884, 7.22], [-6.147, 1.782, 7.22], [-1.537, 4.435, 7.22], [-4.626, 4.423, 7.249], [-4.594, -0.887, 7.25], [-6.164, -3.532, 7.249], [-3.076, 1.777, 7.296], [-7.693, 2.668, 7.818], [-3.077, 5.328, 7.817], [-6.151, 0.002, 7.819], [-4.615, -2.663, 7.867], [-4.63, 2.651, 7.905], [-3.057, -0.005, 7.905], [-1.543, 2.686, 7.906], [-1.543, 7.994, 9.676], [-3.075, 5.326, 9.674], [-6.152, 0.004, 9.676], [-4.616, -2.663, 9.792], [-4.639, 2.641, 9.864], [-1.548, 2.696, 9.865], [-3.046, -0.008, 9.864], [-4.594, 4.458, 10.36], [-6.15, -3.58, 10.364], [-4.64, -0.876, 10.365], [-1.448, -0.944, 10.391], [-1.537, 4.548, 10.39], [-6.248, 1.726, 10.39], [-3.077, 1.776, 10.489], [-2.726, -0.144, 12.586], [-4.916, 2.431, 12.585], [-1.585, 3.039, 12.586], [-3.791, 4.876, 12.648], [-6.177, -4.486, 12.655], [-5.411, -0.398, 12.655], [-1.542, 6.215, 13.238], [-4.61, -2.663, 13.818], [-6.088, 2.78, 15.174], [-2.436, -1.338, 15.177], [-6.849, -1.446, 15.176], [-4.584, 0.423, 15.231], [-1.147, 1.145, 15.24], [-3.49, 3.762, 15.229], [-1.532, 6.218, 16.441], [-4.613, -2.671, 16.573], [-5.454, -0.283, 17.91], [-3.654, 4.872, 17.905], [-6.248, -4.594, 17.933], [-5.03, 2.455, 17.925], [-1.494, 3.137, 17.931], [-2.677, -0.269, 17.94], [-1.526, 6.205, 19.284], [-4.596, -2.662, 19.319], [-6.047, 2.811, 20.653], [-2.459, -1.349, 20.685], [-4.624, 0.405, 20.626], [-6.814, -1.495, 20.664], [-1.106, 1.088, 20.683], [-3.437, 3.802, 20.608], [-1.484, 6.237, 22.094], [-4.598, -2.7, 22.19]]}, "structure_relaxed_in_r2scan": {"lattice_angstrom": [[-1.538, 7.993, 0.0], [-6.153, -5.329, 0.0], [1.374, 5.869, 38.266]], "species": ["Hf", "Hf", "Hf", "Ge", "Ge", "Ge", "Hf", "C", "Hf", "Ge", "Ge", "Hf", "Hf", "Hf", "C", "C", "C", "C", "C", "C", "C", "Si", "Si", "Si", "Si", "Si", "Si", "Si", "C", "C", "C", "C", "C", "C", "C", "Si", "Si", "Si", "Si", "Si", "Si", "Si", "C", "C", "C", "C", "C", "C", "C", "Si", "Si", "Si", "Si", "Si", "Si", "Si", "C", "C", "C", "C", "C", "C", "C", "Si", "Si", "Si", "Si", "Si", "Si", "Si", "C", "C", "C", "C", "C", "C", "C", "Si", "Si", "Si", "Si", "Si", "Si", "Si", "C", "C", "C", "C", "C", "C", "C", "Si", "Si", "Si", "Si", "Si", "Si", "Si", "C", "C", "C", "C", "C", "C", "C", "Si", "Si", "Si", "Si", "Si", "Si", "Si", "C", "C", "C", "C", "C", "C", "C", "Si", "Si", "Si", "Si", "Si", "Si", "Si", "C", "C", "C", "C", "C", "C", "C", "Si", "Si", "Si", "Si", "Si", "Si", "Si", "Hf", "Hf", "Hf", "Ge", "Ge", "Ge", "Hf", "Hf", "Ge", "Ge", "Ge", "Hf", "Hf", "Hf", "Hf", "Hf", "Ge", "Ge", "Ge", "Hf", "Hf", "Hf", "Hf", "Hf", "Ge", "Ge", "Hf", "Ge", "Hf", "Hf", "Hf", "Hf"], "cartesian_positions_angstrom": [[-6.232, -3.425, -14.899], [-4.462, 5.271, -14.841], [-5.598, 1.851, -14.809], [-5.012, -0.97, -14.867], [-2.216, 7.2, -14.81], [-3.004, 2.926, -14.72], [-2.484, 0.799, -13.003], [-0.595, 1.963, -12.812], [-1.475, 4.019, -12.46], [-5.229, 0.487, -12.365], [-3.73, 6.092, -12.338], [-4.404, 3.15, -12.243], [-4.862, -2.384, -12.206], [-7.554, 2.544, -12.12], [-6.143, 3.583, -10.48], [-3.031, 3.585, -10.438], [-1.533, 0.807, -10.431], [-4.642, 0.95, -10.368], [-3.089, -1.793, -10.374], [-6.173, -1.75, -10.377], [-1.53, 6.241, -10.35], [-3.017, 1.768, -9.853], [-6.204, -3.54, -9.796], [-4.63, -0.834, -9.762], [-4.591, 4.456, -9.742], [-1.527, 4.485, -9.726], [-6.154, 1.788, -9.722], [-1.556, -0.901, -9.729], [-3.072, 1.776, -7.91], [-6.156, -3.561, -7.889], [-4.612, -0.882, -7.874], [-4.616, 4.429, -7.865], [-1.542, 4.445, -7.852], [-6.16, 1.795, -7.845], [-1.548, -0.9, -7.842], [-4.622, -2.668, -7.251], [-1.542, 2.659, -7.251], [-3.074, 0.009, -7.242], [-4.603, 2.657, -7.242], [-0.012, 0.003, -7.229], [-6.156, 0.005, -7.234], [-3.08, 5.326, -7.222], [-4.617, -2.664, -5.352], [-6.153, 0.002, -5.343], [-3.08, 0.003, -5.345], [-4.61, 2.662, -5.346], [-0.003, 0.002, -5.338], [-1.539, 2.662, -5.35], [-3.081, 5.325, -5.334], [-6.155, -3.552, -4.72], [-1.539, 4.438, -4.72], [-4.615, -0.888, -4.721], [-6.153, 1.779, -4.72], [-1.542, -0.888, -4.719], [-3.076, 1.776, -4.719], [-4.618, 4.438, -4.72], [-6.153, -3.553, -2.831], [-1.538, 4.441, -2.831], [-4.615, -0.888, -2.831], [-6.153, 1.776, -2.831], [-1.538, -0.888, -2.831], [-3.077, 1.776, -2.831], [-4.615, 4.441, -2.831], [-1.538, 0.888, -2.204], [-3.077, 3.553, -2.204], [-6.153, -1.776, -2.204], [-1.538, 6.217, -2.204], [-3.077, -1.776, -2.204], [-4.615, 0.888, -2.204], [-6.153, 3.553, -2.204], [-1.538, 0.888, -0.317], [-3.077, 3.553, -0.317], [-6.153, -1.776, -0.317], [-1.538, 6.217, -0.317], [-3.077, -1.776, -0.317], [-4.615, 0.888, -0.317], [-6.153, 3.553, -0.317], [-4.615, -2.664, 0.314], [-6.153, 0.0, 0.314], [-3.077, 0.0, 0.314], [-4.615, 2.664, 0.314], [0.0, 0.0, 0.314], [-1.538, 2.664, 0.314], [-3.077, 5.329, 0.314], [-4.615, -2.664, 2.206], [-6.153, 0.0, 2.206], [-3.077, 0.0, 2.206], [-4.615, 2.664, 2.206], [0.0, 0.0, 2.206], [-1.538, 2.664, 2.206], [-3.077, 5.329, 2.206], [-1.538, 0.888, 2.831], [-3.077, 3.553, 2.831], [-6.153, -1.776, 2.831], [-1.538, 6.217, 2.831], [-3.077, -1.776, 2.831], [-4.615, 0.888, 2.831], [-6.153, 3.553, 2.831], [-1.538, 0.89, 4.722], [-3.079, 3.547, 4.722], [-6.148, -1.776, 4.716], [-1.538, 6.215, 4.717], [-3.075, -1.784, 4.717], [-4.61, 0.883, 4.721], [-6.155, 3.551, 4.716], [-6.152, -3.549, 5.345], [-1.537, 4.433, 5.334], [-4.606, -0.895, 5.347], [-6.148, 1.774, 5.336], [-1.541, -0.889, 5.336], [-3.077, 1.772, 5.358], [-4.62, 4.433, 5.347], [-1.544, -0.89, 7.216], [-6.143, 1.773, 7.214], [-1.536, 4.426, 7.212], [-4.62, 4.429, 7.244], [-4.603, -0.899, 7.244], [-6.15, -3.551, 7.239], [-3.076, 1.768, 7.269], [-7.688, 2.651, 7.829], [-3.068, 5.325, 7.832], [-6.156, -0.005, 7.831], [-4.613, -2.672, 7.886], [-4.618, 2.654, 7.889], [-3.068, -0.012, 7.892], [-1.535, 2.662, 7.878], [-1.53, 7.97, 9.686], [-3.059, 5.33, 9.691], [-6.166, -0.004, 9.689], [-4.612, -2.672, 9.822], [-4.616, 2.662, 9.825], [-1.527, 2.652, 9.801], [-3.076, -0.016, 9.833], [-4.562, 4.468, 10.387], [-6.15, -3.62, 10.38], [-4.668, -0.871, 10.39], [-1.474, -0.922, 10.4], [-1.54, 4.477, 10.393], [-6.2, 1.733, 10.398], [-3.067, 1.775, 10.49], [-2.702, -0.159, 12.644], [-4.943, 2.422, 12.642], [-1.587, 3.098, 12.688], [-3.761, 4.901, 12.7], [-6.172, -4.499, 12.698], [-5.464, -0.343, 12.703], [-1.559, 6.262, 13.642], [-4.614, -2.624, 13.883], [-6.101, 2.83, 15.284], [-2.443, -1.291, 15.294], [-6.854, -1.405, 15.308], [-4.614, 0.445, 15.28], [-1.162, 1.195, 15.275], [-3.503, 3.843, 15.308], [-1.548, 6.262, 16.587], [-4.616, -2.615, 16.653], [-5.474, -0.247, 18.002], [-3.673, 4.93, 18.016], [-6.228, -4.553, 18.028], [-4.992, 2.485, 18.034], [-1.512, 3.172, 18.038], [-2.68, -0.216, 18.038], [-1.532, 6.242, 19.399], [-4.612, -2.611, 19.419], [-6.07, 2.855, 20.738], [-2.453, -1.299, 20.752], [-4.627, 0.44, 20.699], [-6.832, -1.449, 20.749], [-1.147, 1.143, 20.775], [-3.452, 3.838, 20.673], [-1.491, 6.285, 22.219], [-4.601, -2.637, 22.278]]}}], "notes_on_the_results": {"notes": ["the search could add or remove atoms at the chemical potentials given, as if from a reservoir, and the interface energy includes what that gained; had the two crystals been their only source, with pure elements left over, the same cells would give 1.88 J/m², or less if those elements reacted in turn"]}, "run_times": ["structure search with the learned potential PET-MAD (172 atoms): 1,032 s on 16 vCPUs (AMD EPYC).", "r²SCAN relaxation in our DFT code (172 atoms): 275 s on 16 vCPUs (Intel Xeon).", "r²SCAN single point in our DFT code (172 atoms): 1,837 s on 16 vCPUs (Intel Xeon)."]}